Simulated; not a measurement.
{"formula": "C14H13NO4", "space_group": "Pc", "property": "band gap", "method": {"name": "HSE06, without phonons or spin–orbit coupling, but for the values that name the coupling", "program": "dft", "known_error": ""}, "notes": ["HSE06's band edges were sought on its k-mesh, at points where the ground state's bands lie at or near their edges, and where its own levels pointed to a narrower gap. So a place that symmetry doesn't fix is usually taken from those bands, and is only rough.", "Coordinates of k are in the reciprocal axes of the conventional cell."], "structure": {"cell": {"a": 6.369, "b": 12.889, "c": 7.19, "beta": 100.13}, "sites": [["C", "2a", 0, 0.0214, 0], ["C", "2a", 0.0277, 0.1622, 0.5077], ["C", "2a", 0.066, 0.3051, 0.0314], ["C", "2a", 0.2119, 0.0289, 0.0886], ["C", "2a", 0.2269, 0.3577, 0.9769], ["C", "2a", 0.2395, 0.1542, 0.5984], ["C", "2a", 0.2452, 0.4707, 0.9793], ["C", "2a", 0.2699, 0.1395, 0.1144], ["C", "2a", 0.3359, 0.0577, 0.6398], ["C", "2a", 0.48, 0.3933, 0.4184], ["C", "2a", 0.6317, 0.3611, 0.5942], ["C", "2a", 0.8779, 0.3505, 0.0997], ["C", "2a", 0.9033, 0.0739, 0.4568], ["C", "2a", 0.9147, 0.1276, 0.964], ["H", "2a", 0.3309, 0.2241, 0.6369], ["H", "2a", 0.3576, 0.3156, 0.9343], ["H", "2a", 0.3315, 0.3495, 0.3993], ["H", "2a", 0.5003, 0.0524, 0.7105], ["H", "2a", 0.5506, 0.3848, 0.292], ["H", "2a", 0.5616, 0.376, 0.7194], ["H", "2a", 0.6643, 0.2781, 0.589], ["H", "2a", 0.7385, 0.0808, 0.3865], ["H", "2a", 0.7828, 0.4029, 0.6078], ["H", "2a", 0.7643, 0.2907, 0.1216], ["H", "2a", 0.7982, 0.408, 0.0009], ["H", "2a", 0.9326, 0.3916, 0.2329], ["H", "2a", 0.9596, 0.2387, 0.4775], ["O", "2a", 0.1182, 0.4671, 0.5224], ["O", "2a", 0.4308, 0.4975, 0.9265], ["O", "2a", 0.4375, 0.177, 0.1891], ["O", "2a", 0.7398, 0.1548, 0.8851], ["N", "2a", 0.0832, 0.1956, 0.0365]], "relaxed_in": "r²SCAN+rVV10", "starting_structure": "a measured one from the Crystallography Open Database"}, "values": {"band_gap_eV": 3.69, "gap_type": "indirect", "valence_top_at": "zone-boundary point k = (0.5, 0, 0)", "conduction_bottom_at": "near k = (0.19, 0.04, −0.48)", "least_direct_gap_eV": 3.76, "least_direct_gap_at": "Γ", "band_gap_with_spin_orbit_eV": 3.69}, "ground_state": {"method": "r²SCAN+rVV10", "program": "dft", "energy_above_hull_meV_per_atom": 203, "band_gap_eV": 2.8, "magnetic_order": "none"}, "notes_on_the_results": {"notes": ["Spin–orbit coupling doesn't change the gap in r²SCAN on this structure, and so is taken not to change HSE06's."]}, "run_times": {"this_property": ["HSE06 single point with band energies (64 atoms, 18 k-points, bands at 7 k-points): 73 s on 32 vCPUs (Intel Xeon).", "r²SCAN single point, 2 runs (64 atoms): 8 s (18 k-points) and 30 s (72 k-points) on 16 vCPUs (AMD EPYC).", "r²SCAN single point with band energies, 2 runs (64 atoms, 18 k-points): 19 s (bands at 28 k-points) and 40 s (bands at 76 k-points) on 16 vCPUs (AMD EPYC).", "r²SCAN+SOC single point with band energies (64 atoms, 18 k-points, with a search for the band edges over many further k-points): 1.9 min on 16 vCPUs (AMD EPYC).", "Together these used 95 vCPU-minutes.", "Of these, the runs added for a study of the band edges with spin–orbit coupling (methods run: r²SCAN, r²SCAN+SOC) used 56 vCPU-minutes.", "A calculation may also rest on runs that weren't added for it."]}}